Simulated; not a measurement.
{"material": "amorphous Sn₄₃Zn₃₄Ga₂₃ oxide", "family": "amorphous oxide semiconductors", "design": {"base": "Sn", "second": "Zn", "second_percent": 34, "third": "Ga", "third_percent": 23, "fourth": null, "fourth_percent": 0}, "nominal_atomic_percent": {"Ga": 9.04, "O": 60.71, "Sn": 16.9, "Zn": 13.36}, "method": "One cell of this glass, which learned potentials quenched from the melt and DFT then relaxed. One cell's values scatter about the glass's. Springs kept the hot anions from pairing. So fast a quench leaves more disorder than a real glass has, and the composition may really crystallise or unmix. VASP then calculated the cells in r²SCAN+rVV10 at one k-point, without spin. A cell counts as relaxed if no force is over 0.15 eV/Å. A learned potential proposes how the ions follow a strain or a field, and directions in which it slides are pinned. That can leave one cell's modulus a fifth too high. The moduli are Voigt's averages, an upper bound. Neighbours are counted within 1.32 times the cation's usual distance to its three nearest anions, and their means are over the cations. The mean bond length averages each kind of bond's median. The formation energy is from the elements' crystals and molecules, whose runs had their own cutoff and k-meshes, with no correction. The electrons' responses are plain r²SCAN's. ε∞ is from our DFT code, by perturbation theory on a 3×3×3 mesh, with the cells as VASP had relaxed them. The ions' part of κ is VASP's, with Born charges from a finite field at one k-point. The spectrum is VASP's, of independent electrons on a 3×3×3 mesh, with the empty bands raised by HSE06's shift. Tauc's line is fitted where α is 30,000 to 200,000 per cm, and no gap is given where it ends well below the cells' lowest transitions. The index is at 633 nm, from our DFT code's ε∞, with that spectrum's dispersion.", "check_against_measurements": {"summary": "Against measurements on dense films and bulk glasses of oxides and oxynitrides, this method's mean error, and its root-mean-square error in a change, were: density 1% low and 5% (45 cases); Young's modulus 18% low and 21% (29 cases); index 1% high and 3% (34 cases); dielectric constant κ 3% low and 37% (76 cases); Tauc gap 13% low and 23% (31 cases, and 1 with no value). Over amorphous materials of all sorts, they were 1% high and 2% for 50 bond lengths, and 1% high and 13% for 53 coordination numbers. No formation energy or thermal conductivity was compared. Those cases had ε∞ from VASP's finite field at one k-point, so the index and κ with our DFT code's ε∞ haven't been compared with measurements.", "properties": {"density": {"bar": "met", "least_change_taken_as_resolved": "12%"}, "Young's modulus": {"bar": "missed, with an error in a change of 21% (23% among films), against a bar of 11% and 64% for predicting no change", "least_change_taken_as_resolved": "26%"}, "refractive index": {"bar": "missed, with an error in a change of 4.1% among films, against a bar of 3.5% and 19% for predicting no change", "least_change_taken_as_resolved": "7%"}, "dielectric constant κ": {"bar": "missed, with an error in a change of 37% (45% among films), against a bar of 15% and 90% for predicting no change", "least_change_taken_as_resolved": "57%"}, "mean bond length": {"bar": "missed, with an error in a change of 2.7% among films, against a bar of 2% and 22% for predicting no change", "least_change_taken_as_resolved": "4%"}, "mean coordination number": {"bar": "missed, with an error in a change of 13% (15% among films), against a bar of 10% and 69% for predicting no change", "least_change_taken_as_resolved": "17%"}}}, "atoms_in_the_cell": {"Ga": 10, "O": 62, "Sn": 17, "Zn": 13}, "density_g_per_cm3": 6.015, "youngs_modulus_gpa": 117.698, "mean_coordination": 5.125, "mean_bond_length_angstrom": 2.012, "formation_energy_ev_per_atom": -1.76, "static_dielectric_constant": 12.092, "refractive_index": 2.061, "bulk_modulus_gpa": 106.613, "shear_modulus_gpa": 44.718, "electronic_dielectric_constant": 4.061, "hse06_gap_between_levels_at_gamma_ev": 2.405, "failures": [], "structure_from_the_learned_potential": {"cubic_cell_side_angstrom": 10.816, "positions_angstrom": {"Ga": [[5.948, 2.886, 9.591], [4.249, 10.455, 10.234], [0.868, 0.499, 10.188], [5.245, 0.386, 3.58], [1.086, 4.067, 3.776], [10.174, 5.324, 6.337], [2.148, 6.673, 5.221], [9.165, 2.719, 4.813], [6.886, 6.847, 1.282], [1.663, 8.497, 9.684]], "O": [[1.032, 6.769, 10.118], [10.282, 9.785, 6.952], [2.314, 8.003, 2.168], [6.456, 9.843, 3.741], [8.854, 1.168, 3.837], [3.161, 5.419, 1.051], [2.266, 5.572, 3.751], [7.558, 3.68, 9.249], [8.001, 4.892, 6.572], [0.763, 10.741, 2.298], [3.763, 1.202, 7.547], [7.474, 10.794, 6.444], [10.49, 4.455, 8.038], [8.705, 10.356, 1.543], [0.276, 9.586, 10.276], [4.371, 3.743, 9.06], [8.213, 2.12, 1.154], [5.666, 6.844, 7.868], [9.546, 6.926, 7.071], [2.639, 2.334, 1.656], [5.099, 9.655, 8.661], [2.02, 0.665, 5.398], [6.325, 1.804, 7.985], [7.697, 10.476, 9.715], [10.791, 1.736, 0.339], [5.646, 3.762, 0.528], [5.583, 6.988, 10.671], [1.715, 3.817, 9.887], [5.925, 1.442, 2.243], [8.39, 4.14, 3.567], [9.964, 9.471, 4.094], [3.525, 10.614, 3.244], [2.192, 8.943, 7.948], [3.753, 6.84, 6.001], [5.624, 4.219, 3.194], [7.706, 8.43, 8.155], [5.361, 1.276, 10.475], [7.878, 7.33, 2.827], [10.654, 3.862, 5.191], [10.222, 6.4, 4.559], [8.081, 8.344, 5.436], [5.64, 9.69, 0.583], [3.255, 8.88, 10.527], [1.451, 8.405, 4.949], [10.516, 7.436, 1.815], [8.011, 7.865, 0.158], [2.21, 3.383, 7.207], [3.252, 6.228, 8.663], [5.0, 1.231, 5.207], [4.808, 3.945, 6.058], [4.524, 9.479, 6.132], [1.02, 1.219, 8.442], [9.474, 2.041, 6.679], [8.024, 5.288, 1.248], [6.361, 6.367, 5.219], [5.248, 7.099, 2.479], [0.287, 2.401, 3.092], [0.325, 4.823, 2.047], [2.614, 2.953, 4.186], [2.769, 0.799, 10.234], [7.345, 2.695, 5.467], [1.144, 6.06, 6.643]], "Sn": [[2.823, 2.394, 8.927], [7.05, 0.425, 0.675], [6.492, 4.416, 4.987], [9.88, 1.095, 2.039], [8.191, 10.23, 4.642], [1.386, 5.379, 8.582], [1.46, 6.423, 1.358], [2.015, 1.204, 3.227], [4.014, 8.079, 7.556], [7.121, 3.625, 1.896], [7.474, 6.959, 6.849], [10.212, 8.222, 5.656], [6.62, 8.592, 9.774], [3.451, 2.393, 5.884], [7.9, 2.969, 7.467], [5.545, 0.245, 6.981], [9.323, 5.984, 2.773]], "Zn": [[2.977, 9.745, 4.988], [4.358, 5.464, 10.3], [0.751, 8.908, 2.964], [6.375, 7.838, 3.954], [9.577, 8.81, 0.626], [4.123, 8.168, 1.324], [0.291, 2.724, 7.357], [4.441, 5.297, 7.324], [4.115, 5.481, 2.788], [1.113, 3.27, 0.85], [4.431, 2.372, 1.222], [8.658, 10.124, 7.966], [1.209, 10.597, 7.059]]}}, "structure_relaxed_by_dft": {"cubic_cell_side_angstrom": 10.795, "positions_angstrom": {"Ga": [[5.946, 2.891, 9.57], [4.236, 10.439, 10.222], [0.863, 0.507, 10.171], [5.239, 0.391, 3.565], [1.078, 4.052, 3.776], [10.13, 5.318, 6.336], [2.149, 6.657, 5.207], [9.165, 2.688, 4.798], [6.861, 6.832, 1.281], [1.647, 8.483, 9.656]], "O": [[1.02, 6.753, 10.107], [10.276, 9.774, 6.955], [2.321, 7.98, 2.186], [6.438, 9.811, 3.711], [8.803, 1.156, 3.808], [3.139, 5.385, 1.049], [2.254, 5.557, 3.734], [7.565, 3.69, 9.23], [8.018, 4.883, 6.568], [0.76, 10.72, 2.264], [3.762, 1.195, 7.528], [7.462, 10.772, 6.423], [10.466, 4.435, 8.029], [8.677, 10.327, 1.549], [0.254, 9.571, 10.247], [4.368, 3.748, 9.022], [8.198, 2.122, 1.133], [5.663, 6.818, 7.858], [9.532, 6.934, 7.092], [2.61, 2.33, 1.657], [5.082, 9.638, 8.648], [2.026, 0.661, 5.371], [6.33, 1.794, 7.981], [7.686, 10.466, 9.703], [10.752, 1.753, 0.332], [5.622, 3.773, 0.52], [5.556, 6.983, 10.645], [1.725, 3.818, 9.858], [5.917, 1.466, 2.234], [8.371, 4.131, 3.567], [9.963, 9.469, 4.101], [3.518, 10.591, 3.215], [2.191, 8.928, 7.92], [3.764, 6.818, 5.978], [5.609, 4.201, 3.19], [7.66, 8.446, 8.12], [5.348, 1.28, 10.458], [7.86, 7.328, 2.828], [10.641, 3.845, 5.207], [10.192, 6.385, 4.56], [8.074, 8.318, 5.422], [5.626, 9.668, 0.597], [3.229, 8.874, 10.516], [1.457, 8.393, 4.942], [10.494, 7.421, 1.816], [8.0, 7.842, 0.146], [2.22, 3.388, 7.178], [3.239, 6.228, 8.645], [5.003, 1.23, 5.195], [4.818, 3.929, 6.046], [4.533, 9.449, 6.111], [1.025, 1.225, 8.419], [9.467, 1.997, 6.672], [8.001, 5.275, 1.243], [6.365, 6.348, 5.214], [5.23, 7.065, 2.478], [0.254, 2.38, 3.129], [0.308, 4.804, 2.048], [2.618, 2.952, 4.169], [2.763, 0.813, 10.226], [7.341, 2.684, 5.469], [1.132, 6.066, 6.636]], "Sn": [[2.82, 2.39, 8.9], [7.033, 0.424, 0.68], [6.496, 4.402, 4.973], [9.853, 1.092, 2.027], [8.171, 10.196, 4.625], [1.37, 5.378, 8.567], [1.455, 6.41, 1.368], [2.0, 1.194, 3.226], [4.01, 8.055, 7.536], [7.1, 3.611, 1.892], [7.469, 6.947, 6.843], [10.21, 8.212, 5.663], [6.604, 8.574, 9.757], [3.459, 2.392, 5.864], [7.908, 2.949, 7.46], [5.542, 0.239, 6.972], [9.296, 5.975, 2.772]], "Zn": [[2.986, 9.703, 4.958], [4.34, 5.45, 10.287], [0.749, 8.896, 2.955], [6.333, 7.819, 3.951], [9.562, 8.792, 0.62], [4.113, 8.156, 1.324], [0.308, 2.72, 7.306], [4.441, 5.265, 7.328], [4.097, 5.45, 2.788], [1.103, 3.288, 0.832], [4.398, 2.381, 1.207], [8.659, 10.123, 7.966], [1.224, 10.584, 7.037]]}}, "run_times": ["r²SCAN response to a field in our DFT code, 4 runs (99 to 102 atoms): 26 to 32 s each on one H100."]}